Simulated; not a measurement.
{"material": "BaPtSi3", "space_group": "I4mm (107)", "method": "Plane-wave PAW DFT in our DFT code, on a perfect, fully ordered crystal, which may really be disordered, or stable only at another pressure or temperature. The main method, r²SCAN, relaxed it at 0 K within its space group, and searched its primitive cell for a lower electronic or magnetic state. Its Fermi surface is in r²SCAN, PBEsol, LAK (the meta-GGA of Lebeda, Aschebrock and Kümmel), HSE06 and r²SCAN with spin–orbit coupling, all from that structure and any moments, with no further search. Spin–orbit coupling is left out unless it's named. The interpolated bands were cut into sheets at a row of energies, for a thermal mean at 295 K, and Chambers's formula was summed over the electrons' semiclassical orbits on them, without magnetic breakdown. Except in any section on phonons, the scattering isn't calculated. Every state is assumed to have either the same mean free path λ or the same relaxation time, whose size then cancels from the weak-field Hall coefficient. In r²SCAN with spin–orbit coupling the sheets are the program's coarser ones, since the run with the usual ones failed. The Hall tensors for assumed scattering in r²SCAN with spin–orbit coupling, at 295 K, and any bands' parts of them, come instead from further runs, in which our own code summed the weak-field limit of Chambers's formula over the sheets' triangles, with no orbits. Those sheets were cut at the usual accuracy, though in r²SCAN with spin–orbit coupling without the program's optional refinement.", "definitions": "The Hall tensor R is that of E = (R B) × J, and is negative for electrons. Its mean is a third of its trace. The Hall density is 1/|eR|, from that mean, and counts the carriers only for a single round pocket. ρλ is the resistivity times an equal path, and its mean is that of the mean conductivity. The Hall mobility is the size of the mean R over the mean resistivity, so in an anisotropic metal it mixes directions. It's left out where the anisotropy is extreme, or puts it above the mobility for every choice of axes. The ballistic conductance is per area of the named plane. x lies along a, y in the plane of a and b, and z at right angles to both.", "tests": "Our tests, as shares of a Hall tensor's largest component (or of 0.5e-10 m³/C, if that is more), for assumed scattering: in the main method, finer meshes and sheets moved about 4,000 metals' tensors at 0 K by a median 0.3%, about one in 100 by over 10%, and the worst by 56%. Our own sum over the triangles stands in for the orbits where the usual sheets failed, where ρλ differs over tenfold between directions, or where the tensors at 0 and 295 K lie very far apart. In PBEsol, VASP with BoltzTraP2 repeated 131 cells of up to 8 atoms within a median 2.5% for equal paths and 5% for equal times, though a tenth were over about 20% off, and the worst 73%. The finer settings moved the mean transverse magnetoresistance at 100 T nm by a median 0.3% of itself and up to 20%, where it's over 0.001%. HSE06's k-mesh is twice as coarse as the others', and neither it nor the phonons' meshes were tested.", "lab_check": "Our Hall coefficients missed their lab check, which was fixed beforehand for equal paths. In 15 nonmagnetic compounds at room temperature, two of them silicides and none an aluminide, the main method's differed from the measured ones by a median 59%, with one sign wrong, and 5 of 14 elements' signs were wrong too. For equal times the compounds' differed by 57%, with no sign wrong. With the phonons' own scattering they differed by 39%, with no sign wrong, in the 14 that gave a value. Most of the measurements are of films or were read off figures, and three doubtful ones were left out. Other studies of three of our worst misses, which we looked for only afterwards, differ from those used by up to tenfold and lie nearer to ours, so these figures may overstate our errors up to twofold.", "series": ["Crystals in I4mm with 1 Ba, 1 Pt and 1+2 X in the primitive cell: Hall coefficients"], "with_the_phonons'_scattering": "Its phonons weren't calculated, so its stability is unchecked too.", "Hall_coefficient_at_295_K_for_assumed_scattering_1e-10_m3_C": {"r²SCAN": {"equal_mean_free_paths": {"field along a": 0.937, "field along c": 3.52, "mean": 1.8}, "equal_relaxation_times": {"field along a": 2.09, "field along c": 4.94, "mean": 3.04}}, "PBEsol": {"equal_mean_free_paths": {"field along a": 0.95, "field along c": 3.71, "mean": 1.87}, "equal_relaxation_times": {"field along a": 1.87, "field along c": 5.14, "mean": 2.96}}, "LAK": {"equal_mean_free_paths": {"field along a": 0.82, "field along c": 3.43, "mean": 1.69}, "equal_relaxation_times": {"field along a": 1.86, "field along c": 4.9, "mean": 2.87}}, "HSE06": {"equal_mean_free_paths": {"field along a": 0.914, "field along c": 3.25, "mean": 1.69}, "equal_relaxation_times": {"field along a": 2.31, "field along c": 4.82, "mean": 3.15}}, "r²SCAN with spin–orbit coupling": {"equal_mean_free_paths": {"field along a": 0.738, "field along c": 3.43, "mean": 1.64}, "equal_relaxation_times": {"field along a": 1.88, "field along c": 4.69, "mean": 2.81}}}, "its_mean_for_equal_paths": {"sign": "All 5 methods with a value have it positive, though they share that assumption.", "range_across_methods_1e-10_m3_C": 0.23, "as_percent_of_their_mean_size": 13.0}, "from_that_mean": {"r²SCAN": {"sign": "as of holes", "Hall_density_1e22_per_cm3": 3.47, "Hall_density_per_atom": 0.685, "Hall_mobility_for_each_nm_of_path_cm2_V_s": 1.08}, "PBEsol": {"sign": "as of holes", "Hall_density_1e22_per_cm3": 3.34, "Hall_density_per_atom": 0.659, "Hall_mobility_for_each_nm_of_path_cm2_V_s": 1.12}, "LAK": {"sign": "as of holes", "Hall_density_1e22_per_cm3": 3.7, "Hall_density_per_atom": 0.729, "Hall_mobility_for_each_nm_of_path_cm2_V_s": 1.01}, "HSE06": {"sign": "as of holes", "Hall_density_1e22_per_cm3": 3.68, "Hall_density_per_atom": 0.727, "Hall_mobility_for_each_nm_of_path_cm2_V_s": 1.01}, "r²SCAN with spin–orbit coupling": {"sign": "as of holes", "Hall_density_1e22_per_cm3": 3.82, "Hall_density_per_atom": 0.753, "Hall_mobility_for_each_nm_of_path_cm2_V_s": 0.93}}, "by_band_in_r²SCAN_for_equal_paths": {"about": "The bands near the Fermi level, upwards in energy, but for those with next to no part. Two that a screw axis sticks together on a face of the zone count as one.", "bands": [{"percent_of_the_conductivity": 9.5, "part_of_the_mean_Hall_coefficient_1e-10_m3_C": 1.5}, {"percent_of_the_conductivity": 36.8, "part_of_the_mean_Hall_coefficient_1e-10_m3_C": 2.99}, {"percent_of_the_conductivity": 53.7, "part_of_the_mean_Hall_coefficient_1e-10_m3_C": -2.69}]}, "magnetoresistance": {"about": "The rise of the resistivity in a field, in % and to no finer than 0.001, for equal paths. It depends only on the field times the path. A mean is over fields and currents along x, y and z. These values have no lab check.", "transverse_mean": {"r²SCAN": {"100 T nm": 1.3, "1000 T nm": 34.0}, "PBEsol": {"100 T nm": 1.3, "1000 T nm": 36.0}, "LAK": {"100 T nm": 1.2, "1000 T nm": 34.0}, "HSE06": {"100 T nm": 1.3, "1000 T nm": 34.0}, "r²SCAN with spin–orbit coupling": {"100 T nm": 1.3, "1000 T nm": 35.0}}, "longitudinal_mean": {"r²SCAN": {"100 T nm": 0.58, "1000 T nm": 14.0}, "PBEsol": {"100 T nm": 0.63, "1000 T nm": 15.0}, "LAK": {"100 T nm": 0.57, "1000 T nm": 14.0}, "HSE06": {"100 T nm": 0.58, "1000 T nm": 15.0}, "r²SCAN with spin–orbit coupling": {"100 T nm": 0.63, "1000 T nm": 14.0}}, "in_r²SCAN_at_100_T_nm": {"field along x": {"current along x": 0.66, "current along y": 1.1, "current along z": 0.77}, "field along y": {"current along x": 1.1, "current along y": 0.66, "current along z": 0.77}, "field along z": {"current along x": 1.9, "current along y": 1.9, "current along z": 0.43}}}, "Fermi_surface": {"r²SCAN": {"rho_lambda_1e-16_ohm_m2": {"along a": 14.7, "along c": 22.9, "mean": 16.7}, "mean_speed_1e5_m_s": 7.4, "ballistic_conductance_1e15_S_m2": {"(001)": 0.343, "(100)": 0.486, "(110)": 0.483, "(101)": 0.474, "(111)": 0.475}}, "PBEsol": {"rho_lambda_1e-16_ohm_m2": {"along a": 14.6, "along c": 23.4, "mean": 16.7}, "mean_speed_1e5_m_s": 7.05, "ballistic_conductance_1e15_S_m2": {"(001)": 0.339, "(100)": 0.486, "(110)": 0.485, "(101)": 0.474, "(111)": 0.476}}, "LAK": {"rho_lambda_1e-16_ohm_m2": {"along a": 14.7, "along c": 22.9, "mean": 16.7}, "mean_speed_1e5_m_s": 7.39, "ballistic_conductance_1e15_S_m2": {"(001)": 0.342, "(100)": 0.484, "(110)": 0.48, "(101)": 0.472, "(111)": 0.472}}, "HSE06": {"rho_lambda_1e-16_ohm_m2": {"along a": 14.6, "along c": 23.4, "mean": 16.7}, "mean_speed_1e5_m_s": 8.12, "ballistic_conductance_1e15_S_m2": {"(001)": 0.339, "(100)": 0.486, "(110)": 0.485, "(101)": 0.473, "(111)": 0.476}}, "r²SCAN with spin–orbit coupling": {"rho_lambda_1e-16_ohm_m2": {"along a": 15.7, "along c": 22.9, "mean": 17.6}, "mean_speed_1e5_m_s": 7.03, "ballistic_conductance_1e15_S_m2": {"(001)": 0.336, "(100)": 0.46, "(110)": 0.449, "(101)": 0.448, "(111)": 0.444}}}, "at_0_K": {"Hall_coefficient_1e-10_m3_C": {"r²SCAN": {"equal_mean_free_paths": {"field along a": 0.968, "field along c": 4.17, "mean": 2.03}, "equal_relaxation_times": {"field along a": 2.11, "field along c": 5.27, "mean": 3.16}}}, "largest_change_of_a_component_with_finer_meshes_and_sheets_in_r²SCAN": {"equal_mean_free_paths": {"1e-10_m3_C": 0.003, "percent_of_the_largest_component": 0.1}, "equal_relaxation_times": {"1e-10_m3_C": 0.004, "percent_of_the_largest_component": 0.1}}}, "copper_calculated_likewise": {"Hall_coefficient_at_295_K_1e-10_m3_C": {"with_the_phonons'_scattering": {"r²SCAN": -0.399, "PBEsol": -0.389, "RPBE": -0.477}, "equal_mean_free_paths": {"r²SCAN": -0.357, "PBEsol": -0.358, "LAK": -0.35, "HSE06": -0.375}, "equal_relaxation_times": {"r²SCAN": -0.452, "PBEsol": -0.453, "LAK": -0.444, "HSE06": -0.472}}, "transverse_magnetoresistance_at_100_T_nm_percent": {"r²SCAN": 0.027, "PBEsol": 0.027, "LAK": 0.027, "HSE06": 0.028}}, "structure_in_r²SCAN": {"conventional_cell": {"lengths_A": [4.4248, 4.4248, 10.0768], "angles_deg": [90.0, 90.0, 90.0]}, "primitive_vectors_A": [[-2.2124, 2.2124, 5.0384], [2.2124, -2.2124, 5.0384], [2.2124, 2.2124, -5.0384]], "fractional_sites": [["Ba", 0.0, 0.0, 0.0], ["Pt", 0.3512, 0.3512, 0.0], ["Si", 0.6073, 0.6073, 0.0], ["Si", 0.7446, 0.2446, 0.5], ["Si", 0.2446, 0.7446, 0.5]]}, "run_times": ["relaxation of the crystal in our DFT code, with no result as it ran out of memory: 342 s on 32 vCPUs (AMD EPYC).", "r²SCAN relaxation of the crystal, with a search for lower electronic states, in our DFT code (5 atoms): 61 s on one H100.", "r²SCAN Fermi sheets at 295 K, with their orbits in a magnetic field, in our DFT code (5 atoms): 146 s on 16 vCPUs (AMD EPYC).", "r²SCAN Fermi sheets at 0 K, with their orbits in a magnetic field, in our DFT code, 2 runs (5 atoms): 38 to 197 s each on 16 vCPUs (Intel Xeon).", "PBEsol Fermi sheets at 295 K, with their orbits in a magnetic field, in our DFT code (5 atoms): 89 s on 16 vCPUs (AMD EPYC).", "LAK Fermi sheets at 295 K, with their orbits in a magnetic field, in our DFT code (5 atoms): 94 s on 16 vCPUs (Intel Xeon).", "HSE06 Fermi sheets at 295 K, with their orbits in a magnetic field, in our DFT code (5 atoms): 173 s on 16 vCPUs (Intel Xeon).", "r²SCAN with spin–orbit coupling Fermi sheets at 295 K, with their orbits in a magnetic field, in our DFT code, in which at least one calculation stopped for want of memory: 112 s on 16 vCPUs (AMD EPYC).", "r²SCAN with spin–orbit coupling Fermi sheets at 295 K, with their orbits in a magnetic field, in our DFT code (5 atoms): 74 s on 16 vCPUs (AMD EPYC).", "r²SCAN with spin–orbit coupling Fermi sheets at 295 K, for the sum over their triangles, in our DFT code (5 atoms): 107 s on 16 vCPUs (AMD EPYC)."]}